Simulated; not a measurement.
{"formula": "RbK3Os2O6", "space_group": "P-3", "property": "orbital make-up of the electronic states", "method": {"name": "r²SCAN, with Löwdin's projections of the states", "program": "our DFT code", "known_error": "In our tests on 61 crystals, our DFT code and VASP agreed within 0.05 eV on a centre and 1 point on a share nine times in ten, but another choice of orbitals often changes a share by 10 to 60% of itself, and typically moves a centre by 0.1 eV, or by 0.3 for an early metal's d and 0.7 for a metal's p."}, "notes": ["Our DFT code projects the states on free atoms' orbitals, made orthogonal by Löwdin's method, and our own script averages over energy, so counts and shares are approximate.", "A shell's centre is the mean energy of the middle 80% of its filled states, over all its element's atoms, and its marks are the means around their 10% and 90% points. Its count includes its share of the bonds, so a formally empty shell has one too.", "What a shell has below the lowest energy that is counted, as in the 2s bands of N, O and F, is left out, so its count can be short.", "Energies are from the valence-band top, and states are counted down to −12 eV, or −17 for Rb 4p and K 3p. A shell may have gaps between its marks, so its centre is a mean and needn't be a level. Weight in a distant band can pull a mark far out, and the centre too.", "The shares of the highest filled and the lowest empty state are means over any states that are degenerate with them. Those within 0.3 eV can differ, since a flatter band nearby can outweigh that state.", "The rest of the states lies in shells that aren't named, such as most elements' outer s, or in no orbital, as between the atoms. Most metals' empty p shells aren't projected on, so their neighbours' counts and shares take in part of that weight.", "These states are calculated without spin–orbit coupling, which would split Os 5d and Rb 4p.", "The remaining notes are on the crystal's structure and ground state.", "With spin–orbit coupling a gap in r²SCAN is usually too narrow, so it needn't be nearer the real one than the gap without.", "The magnetic orders were compared without spin–orbit coupling, which is strong on Os, and can change which is lowest.", "r²SCAN can choose the wrong magnetic order, or give one to a crystal that really has none."], "caution": "The crystal's structure or ground state is in some doubt; see the notes after the results.", "values": {"filled_shells": {"Rb 4p": {"electrons_per_atom": 6.0, "centre_eV": -10.74, "lower_mark_eV": -10.8, "upper_mark_eV": -10.7}, "K 3p": {"electrons_per_atom": 6.0, "centre_eV": -13.75, "lower_mark_eV": -13.9, "upper_mark_eV": -13.3}, "Os 5d": {"electrons_per_atom": 5.6, "centre_eV": -3.73, "lower_mark_eV": -6.4, "upper_mark_eV": 0.0}, "O 2p": {"electrons_per_atom": 4.9, "centre_eV": -4.26, "lower_mark_eV": -6.2, "upper_mark_eV": -2.4}}, "shares_within_0.3_eV_of_the_valence_band_top_percent": {"Os 5d": 55, "O 2p": 43, "the rest": 2}, "shares_within_0.3_eV_of_the_conduction_band_bottom_percent": {"Os 5d": 63, "O 2p": 34, "the rest": 3}, "shares_of_the_highest_filled_state_percent": {"Os 5d": 55, "O 2p": 43, "the rest": 2}, "shares_of_the_lowest_empty_state_percent": {"Os 5d": 62, "O 2p": 34, "the rest": 4}}, "structure": {"cell": {"a": 6.469, "c": 7.372}, "sites": [["Rb", "1a", 0, 0, 0], ["K", "1b", 0, 0, 0.5], ["K", "2d", "1/3", "2/3", 0.2537], ["Os", "2d", "1/3", "2/3", 0.7405], ["O", "6g", 0.0968, 0.3645, 0.7383]], "relaxed_in": "r²SCAN", "starting_structure": "a calculated one, made by putting other elements into a structure from the Materials Project or the Crystallography Open Database and relaxing it with the learned potential PET-OMat"}, "ground_state": {"method": "r²SCAN", "program": "our DFT code", "energy_above_hull_meV_per_atom": 49, "magnetic_order": "antiferromagnetic"}, "notes_on_the_results": {"notes": ["The highest energy at which Rb 4p holds most of the states is −10.72 eV, and the next band begins 4.10 eV above that. The highest energy at which K 3p holds most of the states is −13.32 eV, and the next band begins 2.50 eV above that.", "The remaining notes are on the crystal's structure and ground state.", "Without a U, the gap in r²SCAN of a compound with moments on an open d shell can be several times too narrow."]}, "run_times": {"this_property": ["Our DFT code, r²SCAN single point with density of states (12 atoms, 100 k-points, 800-point k-mesh for the density of states, spin-polarised): 57 s on 16 vCPUs (Intel Xeon)."]}}